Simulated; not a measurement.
{"material": "amorphous Nb₇₆Ti₂₄ oxide", "nominal_atomic_percent": {"Nb": 22.49, "O": 70.41, "Ti": 7.1}, "how_its_cells_were_made": "The learned potential PET-MAD-S 1.6 cooled 6 melts of about 98 atoms (starting temperature 3100 to 3600 K) at 68 to 79 K/ps, with its pressure corrected to DFT's, to 45% of their starting temperature, and then to 300 K in a few ps. VASP, in r²SCAN+rVV10 without spin, then relaxed each glass's atoms and volume at 0 K. Springs kept the hot anions from pairing. So fast a quench leaves more disorder than a real glass has, and the composition may really crystallise or unmix.", "cell": "Number 5 of 6. One cell's values scatter about the glass's.", "atoms_in_the_cell": {"Nb": 22, "O": 69, "Ti": 7}, "structure": {"method": "A learned potential's quench, last relaxed in r²SCAN+rVV10 by our DFT code.", "cubic_cell_side_angstrom": 10.842, "positions_angstrom": {"Nb": [[9.5, 1.71, 7.65], [7.61, 1.88, 0.04], [8.87, 9.64, 6.7], [8.22, 4.13, 5.22], [9.87, 4.39, 1.76], [3.66, 7.98, 3.8], [10.23, 6.2, 7.04], [3.72, 0.23, 4.79], [2.15, 5.24, 5.68], [8.36, 6.48, 10.08], [2.25, 7.05, 9.16], [5.63, 9.33, 6.67], [9.28, 7.92, 2.5], [9.55, 0.28, 3.72], [5.03, 4.35, 0.92], [4.93, 8.04, 0.66], [3.25, 0.58, 10.83], [4.88, 2.92, 9.06], [1.28, 2.62, 4.25], [6.14, 1.86, 3.4], [6.31, 10.18, 9.6], [10.49, 9.45, 9.95]], "O": [[5.47, 0.17, 5.9], [5.87, 7.19, 6.79], [4.11, 9.11, 5.39], [0.07, 0.37, 2.39], [10.6, 1.64, 4.83], [9.84, 10.44, 8.2], [8.67, 4.93, 0.35], [9.64, 5.74, 8.76], [0.12, 8.4, 3.35], [9.97, 8.01, 6.89], [2.18, 4.43, 4.04], [4.91, 8.7, 2.33], [2.67, 3.21, 8.99], [1.92, 1.99, 0.62], [6.6, 1.47, 1.54], [3.86, 6.83, 8.26], [10.67, 0.45, 10.53], [10.38, 6.04, 2.16], [9.22, 3.32, 6.62], [6.43, 5.02, 5.21], [10.74, 8.77, 0.86], [4.6, 4.74, 9.65], [8.16, 7.08, 3.74], [8.49, 5.88, 6.09], [6.05, 1.29, 9.3], [9.12, 2.3, 1.12], [4.27, 2.35, 0.03], [5.62, 3.57, 2.52], [8.68, 2.24, 9.17], [2.46, 1.4, 3.66], [5.3, 7.06, 4.15], [9.88, 9.93, 5.14], [4.52, 2.32, 4.74], [4.01, 4.92, 6.39], [5.05, 0.39, 3.27], [1.86, 3.15, 6.15], [2.84, 0.61, 9.09], [7.36, 8.8, 5.66], [8.67, 9.68, 2.71], [6.82, 6.18, 9.13], [4.3, 2.33, 7.33], [4.82, 9.62, 8.29], [3.32, 7.85, 10.59], [0.23, 3.68, 0.26], [6.06, 3.98, 7.72], [1.35, 6.26, 7.47], [2.49, 7.63, 2.32], [8.78, 4.12, 3.45], [7.87, 10.81, 10.51], [2.65, 0.59, 6.25], [8.34, 7.36, 0.96], [4.82, 10.25, 0.09], [2.62, 9.73, 3.66], [6.42, 8.41, 10.39], [5.42, 6.19, 1.05], [3.18, 4.42, 1.15], [8.41, 0.69, 6.48], [6.48, 3.46, 10.63], [9.13, 8.23, 9.55], [7.98, 1.24, 3.64], [7.25, 9.67, 7.96], [0.15, 5.19, 5.58], [0.33, 3.11, 2.66], [0.51, 1.77, 7.94], [2.6, 6.91, 4.97], [1.67, 5.65, 10.13], [6.88, 2.73, 5.21], [2.19, 10.21, 0.89], [1.12, 8.63, 9.13]], "Ti": [[2.03, 3.82, 10.68], [5.19, 3.48, 6.0], [0.13, 1.64, 0.98], [6.85, 6.88, 5.07], [5.37, 5.82, 7.95], [1.39, 9.09, 2.25], [2.27, 1.92, 7.57]]}}, "density": {"method": "The volume that VASP's r²SCAN+rVV10 gave after the learned potential's quench.", "known_error": "It was 4% from the measured density (root mean square) in 45 oxide glasses and dense films.", "g_per_cm3": 4.54}, "thermal_conductivity": {"method": "Calculated by the harmonic theory of Allen and Feldman, in r²SCAN+rVV10 without spin, by our plane-wave PAW DFT code. That relaxed the cell's atoms again at its volume, to 0.003 eV/Å, and found its force constants by perturbation theory, at 500 eV and Γ. They were interpolated to 4×4×4 wavevectors, with the long-ranged forces of the Born charges. A mode's diffusivity sums its couplings to the others by the heat flux, and we gave that sum's delta function a Gaussian's standard deviation of 1.2 meV, which is four spacings of the lower half of the modes. The modes have Bose–Einstein statistics, and the structure is frozen at every temperature. Anharmonicity, the long free paths of sound waves, any electrons' heat and a film's interfaces are left out.", "known_error": "It usually reads low, and it failed its check on films. For about 55 bulk oxide glasses at room temperature, it gave a median 0.8 of the measured value, and 0.65 to 1.1 for eight in ten. About a quarter of those were measured as diffusivities, which we multiplied by our own heat capacities. For 19 oxide and nitride films the median was 0.8 too, but that range was 0.5 to 1.6, and it predicted the changes between one laboratory's films no better than assuming none. In–Zn and In–Ga–Zn oxides read 0.45 to 0.75, and no oxide of Hf or Zr could be checked. Other temperatures are nearly unchecked, and the cold values can be much lower still, as Si₃N₄'s was at 100 K.", "at_300_k_w_per_m_k": 0.915, "along_x_y_and_z_at_300_k_w_per_m_k": [0.905, 0.912, 0.927], "by_temperature_w_per_m_k": {"100 K": 0.453, "150 K": 0.632, "200 K": 0.759, "250 K": 0.849, "300 K": 0.915, "400 K": 0.999, "500 K": 1.05, "600 K": 1.08}}, "dielectric_response": {"method": "Perturbation theory in r²SCAN+rVV10 by our DFT code, on a shifted 2×2×2 mesh, with the ions' part from the harmonic modes at Γ. One soft mode can dominate that part in a cell.", "known_error": "These weren't themselves checked against measurements. In 356 oxide cells both constants were a median 2% above those of a method in VASP, whose static constant erred by about 25% against measured oxides. That one was 1.6 to 1.8 times too high for five of nine films with much La or Zr, and only 0.4 to 0.6 of the four highest measured constants, those of Nb₂O₅, SrTa₂O₆, LaLuO₃ and a bismuth borate.", "electronic_dielectric_constant": 5.2, "static_dielectric_constant": 34.7, "mean_born_charges_e": {"Nb": 6.59, "O": -2.69, "Ti": 5.81}}, "run_times": ["r²SCAN+rVV10 relaxation, perturbation theory with a field and Allen–Feldman sums in our DFT code (98 atoms): 448 s on 16 vCPUs (AMD EPYC)."]}